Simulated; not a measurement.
{"formula": "SrAg2SiTe4", "space_group": "I222", "property": "relaxed structure and formation energy", "method": {"name": "r²SCAN+rVV10", "program": "dft"}, "notes": ["A learned potential took the relaxation's first steps, and DFT finished it. No distortion of lower symmetry was looked for, except any that an order of spins or orbitals brings, so the crystal may be unstable against one.", "The values with spin–orbit coupling rest on a further run, with no atom moved. All the others leave it out.", "The hull is built from a list of measured and predicted phases of these elements, in the same method. Most of those were relaxed by a learned potential and then loosely by DFT, which in a few left the potential's cell as it was.", "In our tests the cohesive energies of 22 transition metals missed by 0.4 eV per atom on average, and a compound carries its elements' errors in proportion.", "Our list of phases has no other structure of this formula, so none was compared.", "r²SCAN+rVV10 puts Cu's and Ag's filled d levels too high, so such a compound's gap is typically 0.6 to 1.1 eV too narrow, and can close."], "caution": "Some of these results are doubtful; see the notes after them.", "structure": {"cell": {"a": 7.524, "b": 7.61, "c": 8.406}, "sites": [["Ag", "4i", 0, 0, 0.3227], ["Sr", "2b", 0.5, 0, 0], ["Si", "2d", 0, 0.5, 0], ["Te", "8k", 0.194, 0.3038, 0.8326]], "relaxed_in": "r²SCAN+rVV10", "before_relaxation": {"source": "a calculated one, made by putting other elements into a structure from the Materials Project or the Crystallography Open Database and relaxing it with the learned potential PET-OMat", "space_group": "I222", "cell": {"a": 7.508, "b": 7.688, "c": 8.779}, "sites": [["Ag", "4i", 0, 0, 0.329], ["Sr", "2b", 0.5, 0, 0], ["Si", "2d", 0, 0.5, 0], ["Te", "8k", 0.1937, 0.3065, 0.8326]]}}, "values": {"formation_energy_eV_per_atom": -0.552, "energy_above_hull_meV_per_atom": 21, "cohesive_energy_eV_per_atom": 3.44, "band_gap_eV": 0.0, "states_at_fermi_level_per_eV_per_atom": 0.03, "unenhanced_sommerfeld_coefficient_mJ_per_K2_per_mol_of_atoms": 0.06, "density_g_per_cm3": 5.81, "volume_Å3_per_atom": 30.08, "magnetic_order": "none", "formation_energy_with_spin_orbit_eV_per_atom": -0.544, "band_gap_with_spin_orbit_eV": 0.0, "states_at_fermi_level_with_spin_orbit_per_eV_per_atom": 0.02, "dimensions_of_bonding": 3, "is_polar": false, "nearest_neighbours_Å": {"Si–Te": 2.52, "Ag–Te": 2.75, "Sr–Te": 3.49}, "neighbours": {"Ag": "4 Te (2 at 2.75 and 2 at 3.03 Å) and 1 Ag at 2.98 Å [AgTe₄, with angles of 90, 91, 129 and 177°]", "Sr": "8 Te (4 at 3.49 and 4 at 3.55 Å) [SrTe₈ triangular dodecahedron]", "Si": "4 Te at 2.52 Å [SiTe₄ tetrahedron]", "Te": "1 Si at 2.52 Å, 2 Ag at 2.75 and 3.03 Å and 2 Sr at 3.49 and 3.55 Å"}, "lowest_mixture_of_other_formulas": [{"formula": "Ag8SiTe6", "space_group": "Pmn2_1", "share_of_atoms": 0.469, "formation_energy_eV_per_atom": -0.085, "structure_is_from": "Alexandria"}, {"formula": "SiTe2", "space_group": "P2_1/c", "share_of_atoms": 0.281, "formation_energy_eV_per_atom": -0.082, "structure_is_by_analogy": true}, {"formula": "SrTe", "space_group": "Fm-3m", "share_of_atoms": 0.25, "formation_energy_eV_per_atom": -2.04, "structure_is_from": "the Materials Project"}], "energy_above_that_mixture_meV_per_atom": 21}, "notes_on_the_results": {"notes": ["The states at the Fermi level are averaged over about 0.1 eV. Its bands overlap so little that this average may be what gives it most of them, so they and the Sommerfeld coefficient are only rough.", "Through its 4 Te, Ag shares edges with 4 Sr, and corners with 4 Ag (Ag–Te–Ag 144°) and 4 Si. Through its 8 Te, Sr shares edges with 8 Ag and 2 Si, and corners with 8 Sr and 4 Si. Through its 4 Te, Si shares edges with 2 Sr, and corners with 8 Ag and 4 Sr.", "The formation energy is relative to fcc Ag, fcc Sr (ferromagnetic in r²SCAN+rVV10, unlike the real metal; the moments lower that metal by about 8 meV per Sr atom), diamond Si and trigonal Te.", "No moments survive from a start with parallel spins.", "Any gap is under 0.05 eV, as the valence and conduction bands touch or nearly do.", "With spin–orbit coupling it has no gap, as the valence and conduction bands overlap by at least 0.04 eV. Without it there is none, as they touch."], "on_the_method": {"known_error": "On compounds with a large volume per atom in our tests, it missed measured formation enthalpies by 0.06 eV per atom and volumes by 1.7% on average. Its competing phases and elements may have used any of our builds. Put on one zero, their energies agreed within 0.13 meV per atom in nine of ten, but about one magnetic run in fifty ended in another state."}}, "run_times": {"relaxation_and_ground_state": ["The learned potential PET-MAD, first guess at the structure, which DFT may not use (8 atoms): 11 s on 4 vCPUs (AMD EPYC).", "r²SCAN+rVV10 single point, 5 runs (8 atoms): from 9 s (4×4×4 k-mesh, light settings) to 21 s (192 k-points) on 4 vCPUs (AMD EPYC), summing to 81 s.", "r²SCAN+rVV10 relaxation (8 atoms, 72 k-points, 5 steps): 20 s on 4 vCPUs (AMD EPYC).", "r²SCAN+rVV10 single point with band energies, 2 runs (8 atoms, 108 k-points): 20 s (bands at 108 k-points) and 62 s (bands at 543 k-points) on 16 vCPUs (AMD EPYC).", "r²SCAN+rVV10 single point with band energies, 3 runs (8 atoms, 108 k-points): from 19 s (bands at 22 k-points) to 21 s (bands at 23 k-points) on 4 vCPUs (AMD EPYC), summing to 59 s.", "r²SCAN+rVV10 single point with density of states (8 atoms, 96 k-points, 768-point k-mesh for the density of states): 16 s on 16 vCPUs (AMD EPYC).", "r²SCAN+rVV10+SOC single point with density of states (8 atoms, 96 k-points, 768-point k-mesh for the density of states): 42 s on 16 vCPUs (AMD EPYC).", "r²SCAN+rVV10+SOC single point with band energies, 2 runs (8 atoms, 96 k-points): 18 s (bands at 13 k-points) and 51 s (with a search for the band edges over many further k-points) on 16 vCPUs (AMD EPYC).", "Together these used 67 vCPU-minutes."]}}